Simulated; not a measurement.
{"fragment": "CH3CH2C", "formula": "C3H5", "face": "Ru(0001)", "about": "Part of a network of reactions for the thermal atomic layer deposition of Ru on itself. The slab was cut from the crystal at rev-vdW-DF2's lattice (a = 2.711, c = 4.276 Å), and is 6.4 Å thick, with its lowest 50% of atoms held. In rev-vdW-DF2's tests of this slab with Cl, CO and an adatom, a finer k-mesh than the energies' moved an energy of adsorption by up to 0.01 eV (0.5%), a wider cell (where the site was the same) by 0.01 eV (0.6%), and more held layers by 0.07 eV (3.3%), where the percentages are of those energies' mean size.", "method": "Plane-wave PAW DFT. rev-vdW-DF2 made the structures and vibrations, from starts that learned potentials proposed, and r²SCAN+rVV10, optB88-vdW and RPBE are single points on those structures. optB88-vdW is close kin to rev-vdW-DF2, so their agreement shows little, and RPBE has no dispersion, so it binds large fragments too weakly. A star marks what is adsorbed. Each fragment is alone in its cell on a clean face, where a film that grows is crowded and rough. Energies are electronic, with no zero-point energy unless they say so. The slab is Ru64, with its lowest 32 atoms held, in a cell of 1.02 nm² by 25 Å, with a dipole correction. Its k-mesh is 2×2 shifted for structures and 3×3 shifted for energies, which are extrapolated from a Gaussian smearing of 0.2 eV. Each energy had a search for lower electronic states. rev-vdW-DF2's also tested for a magnet, and the other methods have spin only where it found one. Free molecules and solids were relaxed in rev-vdW-DF2 too, in cells and meshes of their own, and each method has one cutoff for them and the slab. Atoms count as bonded within 1.22 times the sum of their covalent radii plus 0.1 Å, and hollows of different stacking aren't told apart. Wavenumbers are with the slab held still, so by the reduced mass the stretch of a bond to one of its atoms is too low, by up to about half where that atom is much the lighter.", "search": "The learned potential PET-MAD relaxed 48 starts, which were made by docking it at random sites. It then tried 32 changes to the lowest. Another learned potential relaxed 96 more starts. DFT relaxed 3 of the proposed structures.", "known_errors": ["Against 9 binding energies of H, O and small molecules on Ru, Rh and Ir, derived from measurements, the mean absolute error was 0.33 eV (29% of the mean size) in rev-vdW-DF2, 0.49 (43%) in r²SCAN+rVV10, 0.33 (29%) in optB88-vdW and 0.29 (25%) in RPBE. In rev-vdW-DF2, all of them were too strong. RPBE's error is mostly that of NH₃ and two alkanes, which it binds too weakly or not at all. In rev-vdW-DF2, 7 differences between them of over 0.2 eV (0.61 on average) were 25% off, and 100% had the right sign. So rev-vdW-DF2 missed our pass mark (0.2 eV and 25%, with differences under 50% off and 85% right in sign). Trends between faces are barely tested. No measured case had a halogen, a precursor or a large ligand, or was on Mo or a compound.", "A random 75 early fragments were searched again, about three times as hard and from another seed. In rev-vdW-DF2 that found a state over 0.1 eV lower (3% of a mean formation energy) in 6 of them, by at most 0.8 eV. The larger ones among them had had about 50 to 65 starts on PET-MAD, where later ones have 112."], "first_starts_that_became_something_else_on_PET-MAD": {"CH3CHCH*": 1}, "formation_energy_eV": {"reaction": "3 CH4(g) → CH3CH2C* + 3.5 H2(g)", "rev-vdW-DF2": 1.32, "r²SCAN+rVV10": 1.47, "optB88-vdW": 1.35, "RPBE": 2.33, "range": "1.01 eV, 62% of their mean size (0.15 eV without RPBE)", "signs": "agree"}, "in_rev-vdW-DF2": {"bonded": "C to 3 Ru", "bonds_to_the_slab_Å": {"C1–Ru(s)": [2.02, 2.03, 2.03]}, "own_bonds_Å": {"C1–C2": 1.51, "C2–H3": 1.1, "C2–H4": 1.1, "C2–C5": 1.53, "C5–H6": 1.1, "C5–H7": 1.1, "C5–H8": 1.1}, "bader_charge_e": -0.42, "bader_charges_e": {"C1": -0.53, "C2": 0.05, "H3": 0.02, "H4": 0.02, "C5": 0.03, "H6": 0.0, "H7": -0.0, "H8": -0.01}, "work_function_eV": {"clean": 5.3, "with_it": 4.88}, "d_band_centre_of_the_bonded_atoms_when_clean_eV": -1.46, "largest_move_of_a_slab_atom_Å": 0.11, "wavenumbers_cm-1": "42 87 119 228 249 369 411 525 745 903 1015 1022 1049 1221 1252 1350 1396 1433 1438 2905 2930 2935 2996 3012", "structure_Å": "C1 0.00 0.00 1.26; C2 -0.02 0.02 2.77; H3 -0.36 -0.97 3.12; H4 -0.79 0.74 3.09; C5 1.33 0.36 3.41; H6 1.24 0.38 4.50; H7 2.09 -0.38 3.13; H8 1.68 1.35 3.07; Ru(s) -0.01 1.64 0.07; Ru(s) 1.41 -0.83 0.06; Ru(s) -1.43 -0.82 0.08"}, "run_times": ["a search for a fragment's poses with the learned potential PET-MAD (72 atoms): 168 s on 16 vCPUs (AMD EPYC).", "relaxations with a learned potential, and not DFT (72 atoms): 23 s on one shared H100.", "rev-vdW-DF2 relaxation of a slab, 4 runs (64 to 72 atoms): 29 to 146 s each on 16 vCPUs (AMD EPYC).", "rev-vdW-DF2 single point on a slab, with a search for lower electronic states, 3 runs (64 to 72 atoms): 18 to 394 s each on 16 vCPUs (AMD EPYC, Intel Xeon).", "r²SCAN+rVV10 single point on a slab, with a search for lower electronic states, 2 runs (64 to 72 atoms): 111 to 115 s each on 16 vCPUs (AMD EPYC).", "optB88-vdW single point on a slab, with a search for lower electronic states, 2 runs (64 to 72 atoms): 35 to 62 s each on 16 vCPUs (AMD EPYC).", "RPBE single point on a slab, with a search for lower electronic states, 2 runs (64 to 72 atoms): 31 to 40 s each on 16 vCPUs (AMD EPYC).", "rev-vdW-DF2 force constants of an adsorbate by finite differences in the DFT code, 2 runs (72 atoms): 331 to 483 s each on 16 vCPUs (AMD EPYC)."]}